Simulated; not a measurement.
{"formula": "Ca3Cu3Si", "space_group": "C2/m", "property": "electric field gradients and quadrupole couplings", "method": {"name": "r²SCAN", "program": "dft", "known_error": "In our tests on 74 crystals, 83 quadrupole couplings of various elements lay typically 10% from the measured ones, and within 25% four times in five, though small ones can be far off."}, "notes": ["The gradients are for atoms at rest. Vzz is the tensor's principal value of largest size. A coupling is the size of eQVzz/h, for the isotope's tabulated quadrupole moment Q (Stone, IAEA, INDC(NDS)-0833, 2021). A site's number counts its element's sites in the structure's order."], "caution": "Some of these results are doubtful; see the notes after them.", "structure": {"cell": {"a": 10.806, "b": 4.128, "c": 14.471, "beta": 109.1}, "sites": [["Ca", "4i", 0.022, 0, 0.3861], ["Ca", "4i", 0.1071, 0, 0.9217], ["Ca", "4i", 0.2468, 0, 0.2311], ["Cu", "4i", 0.3079, 0, 0.4639], ["Cu", "4i", 0.4096, 0, 0.9227], ["Cu", "4i", 0.4486, 0, 0.765], ["Si", "4i", 0.2618, 0, 0.6158]], "relaxed_in": "r²SCAN", "starting_structure": "a calculated one from the Alexandria database"}, "values": {"sites": {"Ca1": {"Vzz_1e21_V_per_m2": -1.88, "asymmetry": 0.73, "isotope": "43Ca", "quadrupole_coupling_size_MHz": 1.85, "highest_NQR_line_MHz": 0.375}, "Ca2": {"Vzz_1e21_V_per_m2": 1.16, "asymmetry": 0.88, "isotope": "43Ca", "quadrupole_coupling_size_MHz": 1.14, "highest_NQR_line_MHz": 0.224}, "Ca3": {"Vzz_1e21_V_per_m2": 1.03, "asymmetry": 0.57, "isotope": "43Ca", "quadrupole_coupling_size_MHz": 1.01, "highest_NQR_line_MHz": 0.21}, "Cu1": {"Vzz_1e21_V_per_m2": 3.84, "asymmetry": 0.28, "Vzz_axis": "at 70° to its shortest bond (to Si)", "isotope": "63Cu", "quadrupole_coupling_size_MHz": 20.4, "highest_NQR_line_MHz": 10.3}, "Cu2": {"Vzz_1e21_V_per_m2": -2.89, "asymmetry": 0.96, "Vzz_axis": "at 44° to its shortest bond (to Cu)", "isotope": "63Cu", "quadrupole_coupling_size_MHz": 15.4, "highest_NQR_line_MHz": 8.79}, "Cu3": {"Vzz_1e21_V_per_m2": -4.8, "asymmetry": 0.6, "Vzz_axis": "towards a neighbouring Si", "isotope": "63Cu", "quadrupole_coupling_size_MHz": 25.5, "highest_NQR_line_MHz": 13.5}, "Si": {"Vzz_1e21_V_per_m2": 0.58, "asymmetry": 0.62}}}, "ground_state": {"method": "r²SCAN", "program": "dft", "energy_above_hull_meV_per_atom": 62, "magnetic_order": "none"}, "notes_on_the_results": {"notes": ["By Löwdin's projections, Cu1's d orbitals hold 9.71 electrons, and dxy + dx²−y² − (dxz + dyz)/2 − dz² is −0.07, with z along the axis of Vzz; Cu2's d orbitals hold 9.79 electrons, and dxy + dx²−y² − (dxz + dyz)/2 − dz² is 0.00, with z along the axis of Vzz; Cu3's d orbitals hold 9.76 electrons, and dxy + dx²−y² − (dxz + dyz)/2 − dz² is +0.04, with z along the axis of Vzz. These counts move charge from anions to cations, so they compare only between sites with like neighbours, and to about 0.03 electron. A positive imbalance makes Vzz more positive, but uneven p orbitals, which aren't counted, often outweigh it.", "At Ca1, Ca2, Ca3 and Si, a coarser mesh of k-points may change the gradient by up to a quarter, or by 0.04 × 10²¹ V/m² where it is small.", "Where the asymmetry is near 1, Vzz's sign and axis say little."]}, "run_times": {"this_property": ["r²SCAN single point with electric field gradients, 2 runs (14 atoms): 19 s (288 k-points) and 30 s (735 k-points) on 16 vCPUs (AMD EPYC).", "r²SCAN single point (14 atoms, 288 k-points): 28 s on 16 vCPUs (AMD EPYC).", "Together these used 21 vCPU-minutes."]}}